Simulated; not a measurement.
{"formula": "LiCr3Cl8", "space_group": "R-3m", "property": "plasma frequency and Fermi velocity", "method": {"name": "r²SCAN+U+rVV10 (U = 1 eV on Cr)", "program": "The DFT code and BoltzTraP2 26.3.1", "known_error": "In our tests on 28 metals, its plasma frequencies missed the measured ones by 13% in the median and were mostly too high, most of all in the magnets Fe and FeSn, at 1.7 and 2.6 times the measured."}, "notes": ["BoltzTraP2 interpolated the bands from 231 irreducible k-points. The sums over the Fermi surface are at 300 K, without spin–orbit coupling. The plasma frequency is Drude's, unscreened. All electrons are taken to have one mean free path λ, which isn't calculated. Correlations that make electrons heavier are left out.", "These figures depend on the U, and this method can leave a real Mott insulator metallic.", "These are the figures of the magnetic order that is given, and can change much with that order.", "The remaining notes are on the crystal's structure and ground state.", "r²SCAN+U+rVV10 can choose the wrong magnetic order, or give one to a crystal that really has none."], "caution": "The crystal's structure or ground state is in some doubt; see the notes after the results.", "values": {"plasma_frequency_eV": 0.82, "rms_fermi_velocity_1e5_m_per_s": 0.78, "resistivity_times_mean_free_path_1e-16_ohm_m2": 61.4, "lowest_plasma_frequency_eV": 0.5, "highest_plasma_frequency_eV": 0.94, "resistivity_times_mean_free_path_along_best_axis_1e-16_ohm_m2": 47.5, "resistivity_times_mean_free_path_along_worst_axis_1e-16_ohm_m2": 148, "spin_polarisation_of_current_percent": 100}, "structure": {"cell": {"a": 7.146, "c": 17.271}, "sites": [["Li", "3a", 0, 0, 0], ["Cr", "9e", 0.5, 0, 0], ["Cl", "6c", 0, 0, 0.2462], ["Cl", "18h", 0.1596, 0.8404, 0.591]], "relaxed_in": "r²SCAN+U+rVV10 (U = 1 eV on Cr)", "starting_structure": "a calculated one from the Alexandria database"}, "ground_state": {"method": "r²SCAN+U+rVV10", "program": "dft", "energy_above_hull_meV_per_atom": 25, "magnetic_order": "ferromagnetic", "kind_of_order_is_decided_in_this_method": false}, "notes_on_the_results": {"notes": ["The plasma frequency is 0.94 eV in the ab plane and 0.50 along c, with a root mean square of 0.82.", "The resistivity times λ is 47.5 × 10⁻¹⁶ Ω m² in the ab plane and 148 along c, with a harmonic mean of 61.4.", "The mean plasma frequency is 0.82 eV for the majority spin and 0.00 eV for the minority spin, which add in squares. In these sums the two spins have 0.91 and 0.00 states per eV and atom. With one relaxation time, the current's spin polarisation is 100%, in favour of the majority spin.", "The remaining notes are on the crystal's structure and ground state.", "The magnetic order is undecided, since the lowest states are too close to rank with confidence.", "The ground state's Fermi level lies about 0.3 eV below a gap of about 0.5 eV, with 1 hole between them for every 12 atoms.", "The crystal comes out as a metal with its U, which suits insulators: a U favours moments, and an order of charges or orbitals that would open a gap can be missed."]}, "run_times": {"this_property": ["r²SCAN+U+rVV10 single point with band energies, 5 runs (12 atoms, 484 k-points, spin-polarised): from 29 s (bands at 44 k-points) to 2.1 min (bands at 320 k-points) on 16 vCPUs (Intel Xeon), summing to 4.8 min.", "BoltzTraP2, band interpolation and Boltzmann transport, 3 runs (12 atoms, 3 bands): from 2 s (44 irreducible k-points) to 3 s (231 irreducible k-points) on 4 vCPUs (Intel Xeon), summing to 7 s.", "Together these used 77 vCPU-minutes."]}}